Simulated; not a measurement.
{"formula": "BaCa2AgF8", "space_group": "P-1", "property": "magnetic ground state among collinear orders", "method": {"name": "r²SCAN", "program": "dft", "known_error": "On insulators without a U in our tests, it told rightly whether a magnet has a net moment or is an antiferromagnet in 124 of 135, missed measured ordered moments by 0.4 μB on average, and gave an order to 9 of 22 that really have none. Its competing phases and elements may have used any of our builds. Put on one zero, their energies agreed within 0.13 meV per atom in nine of ten, but about one magnetic run in fifty ended in another state."}, "notes": ["The moments are spins alone, and a site's is that within a sphere whose radius is about 0.4 of its atom's shortest bond.", "A label such as F2 counts that element's sites, in the structure's order."], "caution": "Some of these results are doubtful; see the notes after them.", "values": {"magnetic_order": "ferromagnetic", "kind_of_order_is_decided_in_this_method": false, "net_moment_μB_per_formula_unit": 1.0, "magnetisation_T": 0.064, "site_moments_μB": {"Ag": 0.57, "F2": 0.1, "F3": 0.1}, "list_of_orders": [{"order": "spins opposed in none of the Ag–Ag pairs at 4.03 Å, all at 5.76 Å and all at 7.91 Å", "energy_meV_per_magnetic_atom": -0.1}, {"order": "spins opposed in none of the Ag–Ag pairs at 4.03 Å, all at 5.76 Å and none at 7.91 Å", "energy_meV_per_magnetic_atom": -0.1}, {"order": "spins opposed in none of the Ag–Ag pairs at 4.03 Å, none at 5.76 Å and all at 7.91 Å", "energy_meV_per_magnetic_atom": 0.0}, {"order": "parallel spins", "energy_meV_per_magnetic_atom": 0}, {"order": "spins opposed in all of the Ag–Ag pairs at 4.03 Å, none at 5.76 Å and all at 7.91 Å", "energy_meV_per_magnetic_atom": 0.6}]}, "structure": {"cell": {"a": 4.028, "b": 5.762, "c": 7.907, "alpha": 86.18, "beta": 89.67, "gamma": 86.34}, "sites": [["Ag", "1a", 0, 0, 0], ["Ba", "1b", 0, 0, 0.5], ["Ca", "2i", 0.496, 0.4886, 0.7598], ["F", "2i", 0.0223, 0.3209, 0.2523], ["F", "2i", 0.0454, 0.2173, 0.7811], ["F", "2i", 0.4326, 0.7518, 0.9845], ["F", "2i", 0.5096, 0.7209, 0.4843]], "relaxed_in": "r²SCAN", "starting_structure": "a calculated one from the Alexandria database"}, "ground_state": {"method": "r²SCAN", "program": "dft", "energy_above_hull_meV_per_atom": 68}, "notes_on_the_results": {"notes": ["By their coarse meshes of k-points, the list's energies can be several meV off.", "The lowest orders that were compared lie within 1 meV per magnetic atom of each other, so in this method the crystal would order only below about 10 K, if at all, unless other pairs of spins couple more strongly.", "The magnetic order is undecided, since the lowest states are too close to rank with confidence. One of them has opposed spins and no net moment, and the values are for another.", "No state is clearly lower than this one, of those found from nine collinear starts. The list's distances and energies, per Ag, are from rougher runs with fewer k-points, on the structure relaxed from parallel spins. With the full k-points, and relaxed only where that promised a gain, the best other state lies 0.1 meV per Ag lower. That is so slight that parallel spins are shown by convention. The gap depends on the order: in r²SCAN and on the same k-points, another state, with opposed spins and no net moment, has a gap that is 0.08 eV wider. The list leaves out further states, from +0.6 up.", "Without a U, the gap in r²SCAN of a compound with moments on an open d shell can be several times too narrow."]}}